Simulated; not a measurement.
{"formula": "TlGeClF2", "space_group": "P2_1/m", "property": "spin–orbit splittings at the band edges", "method": {"name": "r²SCAN with spin–orbit coupling", "program": "dft", "known_error": "In our tests on 11 semiconductors with no atom heavier than tellurium, r²SCAN's split-off energies were typically 5% under the measured ones (in Carrier and Wei, arXiv:cond-mat/0403409), while its gaps are usually too narrow, and its spin splittings have had only one test against measurement (Sakano et al., arXiv:1205.3005)."}, "notes": ["The bands, and so the gap, were made self-consistent with spin–orbit coupling, with no atom moved.", "The crystal has an inversion, which with time reversal keeps every level twofold, so no band's spins are split.", "Coordinates of k are in the reciprocal axes of the conventional cell.", "The remaining notes are on the crystal's structure and ground state.", "Without spin–orbit coupling, the gap in r²SCAN+rVV10 of a halide of Tl or Pb is typically about 10% too narrow.", "With spin–orbit coupling a gap in r²SCAN+rVV10 is usually too narrow, so it needn't be nearer the real one than the gap without."], "structure": {"cell": {"a": 5.458, "b": 5.954, "c": 7.191, "beta": 111.51}, "sites": [["Tl", "2e", 0.1924, 0.25, 0.3351], ["Ge", "2e", 0.3516, 0.25, 0.885], ["Cl", "2e", 0.773, 0.25, 0.8439], ["F", "4f", 0.2304, 0.0297, 0.6953]], "relaxed_in": "r²SCAN+rVV10", "starting_structure": "a calculated one, made by putting other elements into a structure from the Materials Project or the Crystallography Open Database and relaxing it with the learned potential PET-OMat"}, "values": {"r²SCAN_gap_without_the_coupling_eV": 3.76, "r²SCAN_gap_with_the_coupling_eV": 3.58, "valence_top_at": "zone-boundary point k = (0.5, 0, 0)", "conduction_bottom_at": "near k = (0.4, 0.5, 0.1)", "valence_spin_splitting_meV": 0, "valence_spin_splitting_coefficient_α_eV_Å": 0, "conduction_spin_splitting_meV": 0, "conduction_spin_splitting_coefficient_α_eV_Å": 0}, "ground_state": {"method": "r²SCAN+rVV10", "program": "dft", "energy_above_hull_meV_per_atom": 57, "magnetic_order": "none"}, "notes_on_the_results": {"notes": ["Without the coupling, neither edge is a threefold level that lies clear of the other bands, so no split-off energy is given."]}, "run_times": {"this_property": ["r²SCAN single point, 2 runs (10 atoms): 16 s (48 k-points) and 27 s (200 k-points) on 4 vCPUs (Intel Xeon).", "r²SCAN single point with band energies (10 atoms, 48 k-points, bands at 102 k-points): 12 s on 16 vCPUs (Intel Xeon).", "r²SCAN single point with band energies, 2 runs (10 atoms, 48 k-points): 22 s (bands at 54 k-points) and 25 s (bands at 55 k-points) on 4 vCPUs (Intel Xeon).", "r²SCAN+SOC single point with band energies (10 atoms, 48 k-points, with a search for the band edges over many further k-points): 13 s on 16 vCPUs (Intel Xeon).", "Together these used 13 vCPU-minutes."]}}